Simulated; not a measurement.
{"formula": "MnAu3Te4", "space_group": "P-43m", "property": "orbital make-up of the electronic states", "method": {"name": "r²SCAN+rVV10, with Löwdin's projections of the states", "program": "our DFT code", "known_error": "In our tests on 61 crystals, our DFT code and VASP agreed within 0.05 eV on a centre and 1 point on a share nine times in ten, but another choice of orbitals often changes a share by 10 to 60% of itself, and typically moves a centre by 0.1 eV, or by 0.3 for an early metal's d and 0.7 for a metal's p."}, "notes": ["Our DFT code projects the states on free atoms' orbitals, made orthogonal by Löwdin's method, and our own script averages over energy, so counts and shares are approximate.", "A shell's centre is the mean energy of the middle 80% of its filled states, over all its element's atoms, and its marks are the means around their 10% and 90% points. Its count includes its share of the bonds, so a formally empty shell has one too.", "Energies are from the Fermi level, and states are counted down to −12 eV, or −17 for Te 5s and Te 5p. A shell may have gaps between its marks, so its centre is a mean and needn't be a level. Weight in a distant band can pull a mark far out, and the centre too.", "Densities of states are of both spins, and are converged to about 5%, except beside narrow peaks and in dips. Those at the Fermi level are averaged over about 0.1 eV, so beside a steep edge they take in its tail.", "The rest of the states lies in shells that aren't named, such as most elements' outer s, or in no orbital, as between the atoms. Most metals' empty p shells aren't projected on, so their neighbours' counts and shares take in part of that weight.", "These states are calculated without spin–orbit coupling, which would split Au 5d and Te 5p.", "The remaining notes are on the crystal's structure and ground state.", "r²SCAN+rVV10 can give a metal moments that are too large, or that the real one lacks, and can choose the wrong order."], "structure": {"cell": {"a": 5.965}, "sites": [["Mn", "1a", 0, 0, 0], ["Au", "3d", 0.5, 0, 0], ["Te", "4e", 0.28, 0.28, 0.28]], "relaxed_in": "r²SCAN+rVV10", "starting_structure": "a calculated one from the Alexandria database"}, "values": {"filled_shells": {"Mn 3d": {"electrons_per_atom": 5.4, "centre_eV": -3.26, "lower_mark_eV": -4.9, "upper_mark_eV": -1.5}, "Au 5d": {"electrons_per_atom": 9.6, "centre_eV": -4.61, "lower_mark_eV": -5.7, "upper_mark_eV": -2.4}, "Te 5s": {"electrons_per_atom": 1.9, "centre_eV": -11.43, "lower_mark_eV": -12.3, "upper_mark_eV": -5.9}, "Te 5p": {"electrons_per_atom": 4.4, "centre_eV": -3.06, "lower_mark_eV": -5.8, "upper_mark_eV": -0.5}}, "states_at_the_fermi_level_per_eV_per_atom": 0.43, "mean_states_per_eV_per_atom_in_ranges_from_the_fermi_level": {"−1.5 to 0 eV": 0.68, "−0.3 to 0 eV": 0.59, "0 to 0.3 eV": 0.39, "0 to 1.5 eV": 0.25}, "shares_at_the_fermi_level_percent": {"Te 5p": 69, "Au 5d": 17, "Mn 3d": 5, "Te 5s": 1, "the rest": 7}, "states_at_the_fermi_level_per_eV_per_atom_of_its_element": {"Mn 3d": 0.19, "Au 5d": 0.2, "Te 5s": 0.01, "Te 5p": 0.59}}, "ground_state": {"method": "r²SCAN+rVV10", "program": "our DFT code", "energy_above_hull_meV_per_atom": 98, "magnetic_order": "antiferromagnetic"}, "notes_on_the_results": {"notes": ["Within 1.5 eV of the Fermi level the density of states, per eV and atom and averaged over about 0.1 eV, is highest (0.82) at −1.05 eV. Within 1.5 eV of the Fermi level it is lowest (0.000) at +1.45 eV."]}, "run_times": {"this_property": ["Our DFT code, r²SCAN+rVV10 single point with density of states (16 atoms, 5×5×5 k-mesh, 10×10×10 k-mesh for the density of states, spin-polarised): 94 s on 16 vCPUs (Intel Xeon)."]}}